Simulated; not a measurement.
{"material": "amorphous SiO₂/largely crystalline HfO₂ with an oxide layer of 50% V and 50% W", "family": "dipole layers between amorphous silica and largely crystalline hafnia", "design": {"dopant": "V", "codopant": "W", "share": 50}, "added_cations_1e14_per_cm2": {"V": 3.63, "W": 3.63}, "method": "Learned potentials made this structure. NEP89 quenched the two films, and PET-MAD relaxed them, and then, with every mass set to 25 u, melted the middle of the stack at 5000 K, held it at 3200 K for 4.5 ps, cooled it to 1400 K in 9 ps and then to 100 K, and relaxed it. r²SCAN at 500 eV (PAW, Γ point, dipole correction) then relaxed it for up to 12 steps, towards 0.12 eV/Å. Atoms tagged 0 stayed where the potentials put them, and those tagged 2 moved as one body. The undoped stacks' and crystalline oxides' values were calculated beforehand in the DFT code, with the same PAW files. A threshold shift is the vacuum step of a blank, which is the same stack with a layer of HfO₂, less this stack's. Each film's order is measured by the strongest Bragg peak of its outermost 12 cations, which is 1 in a perfect crystal. With only that many atoms, even a glass has a sizeable peak by chance. They are mostly atoms that are held during the melt, so either film can be less ordered nearer the layer. A cell counts only if a chain of bonds to oxygen joins the silica to the hafnia. By our own rule, a bond is within 1.25 times the sum of two covalent radii, or 3.1 Å for Ag, Cd, Hg, Tl, Pb, Bi and Po. This test wasn't applied to the blank's cells, or to those of the check against measurements.", "check_against_measurements": "This method missed its check: for six elements, differences between mean shifts were 0.32 V off, where 0.25 was allowed and predicting no change gives 0.44. That supports a large change's direction, and not its size. The other quantities are unchecked. No measured shift was compared for V. No measured shift was compared for W.", "limits": "There is no silicon channel, gate metal or fixed charge, and the layer was put at the interface by hand. The potentials have no explicit long-range electrostatics. PET-MAD's energies favour large dipoles more than r²SCAN's do, so it probably exaggerates differences between layers. The slab's free faces can set its gap. The melt's height is fixed by an assumed volume for each oxide, which the added thickness mostly repeats.", "zero_of_the_shifts": "The blank only adds HfO₂ to HfO₂, which should shift nothing, yet its vacuum step lies 0.26 ± 0.05 V from that of the stack with no layer, for an unknown cause. So the zero of these shifts is unsure by about that much, and those from the blank were mostly more negative than the measured ones. This layer's mean shift is negative from the blank and positive from the stack with no layer, so the calculation doesn't show which way it moves a threshold.", "threshold_shift_of_all_cells_V": {"mean": -0.227, "standard_error": 0.069, "cells": 107, "mean_from_the_stack_with_no_layer": 0.031}, "r2SCAN": {"vacuum_step_hafnia_less_silica_eV": -1.887, "slab_gap_eV": 2.262, "highest_filled_state_shares": {"O": 0.95, "Si": 0.02, "Hf": 0.01, "W": 0.02, "V": 0.01}, "lowest_empty_state_shares": {"O": 0.31, "Si": 0.01, "Hf": 0.02, "W": 0.14, "V": 0.53}, "threshold_shift_V": 0.058, "largest_force_left_eV_per_angstrom": 0.075, "dopants": {"V": {"effective_coordination_number": 3.72, "oxygen_bond_angstrom": 1.706, "share_of_its_oxygens_on_Si": 0.2, "share_of_its_oxygens_on_Hf": 0.33}, "W": {"effective_coordination_number": 4.5, "oxygen_bond_angstrom": 1.849, "share_of_its_oxygens_on_Si": 0.14, "share_of_its_oxygens_on_Hf": 0.52}}, "strongest_Bragg_peak_of_the_outermost": {"Hf": 1.0, "Si": 0.77}, "fewest_bonds_to_cut_to_part_the_films": 4, "Si_O_Si_bridges": 45, "oxygens_on_one_Si": 6, "O_O_bonds": 0}, "structure_from_the_learned_potentials": {"cell_angstrom": [10.5, 10.5, 30.0], "elements": "O O Si O O Si O O O O Si Si O Si O O Si Si Si O Si O O O Si Si O O O O Si Si O O O O Si O O O O O Si O Si Si O Si O O O O Si O O O O O O O O Si O Si Si Si O O Si O O O O O Hf O O O O O O Hf Hf Hf Hf O Hf Hf O O O O O O O Hf O Hf O O O O O O Hf O Hf Hf O O Hf O Hf O O O O O Hf Hf Hf O O Hf O O O Hf O O O Hf Hf O O Hf O O O O Hf Hf O O O O O W O O O O V O O O O O W O O O O O W O V O V O W O O V", "tags": "100111001101111001110010100101000110100000010100001100010110011111110101211221212111122111112222212112211222112221221111111122221112212212112222111111111111111111111111111111", "positions_angstrom": [[0.827, 7.486, 9.929], [4.109, 6.675, 7.248], [1.584, 4.051, 7.771], [9.348, 9.706, 11.671], [7.348, 5.642, 10.896], [0.994, 5.893, 10.359], [2.352, 7.379, 5.494], [8.678, 5.124, 7.388], [3.395, 2.048, 9.855], [8.922, 3.423, 9.511], [1.629, 8.667, 6.215], [8.651, 5.428, 11.86], [8.609, 6.401, 13.22], [1.947, 8.558, 9.398], [6.652, 10.135, 11.985], [1.655, 8.47, 7.841], [7.398, 9.168, 8.304], [2.793, 9.186, 13.095], [8.012, 10.41, 11.127], [2.844, 3.044, 12.174], [3.836, 0.393, 6.072], [2.869, 3.189, 7.303], [3.3, 7.698, 12.756], [0.127, 3.354, 7.606], [3.477, 6.957, 11.328], [7.943, 5.652, 6.024], [7.91, 9.407, 5.204], [3.936, 7.751, 19.178], [6.96, 10.434, 7.384], [3.298, 7.953, 10.052], [5.672, 6.67, 7.667], [6.789, 10.482, 5.763], [5.194, 10.15, 5.522], [2.204, 10.185, 9.558], [3.147, 1.892, 16.61], [5.534, 3.272, 6.429], [10.405, 9.956, 12.85], [0.074, 8.82, 5.727], [6.182, 8.06, 8.363], [6.534, 6.389, 6.336], [7.602, 4.289, 5.151], [2.514, 9.981, 5.821], [3.943, 3.288, 6.073], [4.81, 10.387, 10.09], [9.007, 8.393, 5.93], [5.166, 0.196, 11.656], [3.984, 0.674, 7.678], [2.973, 6.073, 6.242], [8.116, 2.613, 7.054], [3.692, 1.853, 5.319], [10.07, 5.665, 11.099], [1.403, 4.709, 9.3], [9.042, 3.619, 7.902], [3.614, 4.779, 5.419], [7.008, 1.477, 5.118], [4.98, 6.459, 11.1], [8.846, 6.849, 5.377], [2.299, 5.847, 11.339], [8.616, 3.832, 12.142], [8.65, 8.45, 7.528], [5.913, 5.393, 8.635], [3.57, 0.551, 9.252], [8.276, 1.482, 11.024], [9.214, 2.801, 11.013], [4.083, 2.784, 11.144], [5.855, 5.348, 10.308], [1.543, 10.19, 17.054], [5.029, 3.997, 10.65], [7.038, 2.917, 5.888], [7.81, 9.692, 9.719], [1.665, 5.462, 6.993], [5.147, 1.793, 11.855], [0.51, 5.927, 24.875], [3.83, 4.017, 19.037], [2.543, 4.309, 20.78], [8.15, 7.668, 22.866], [5.43, 0.672, 23.062], [9.519, 9.905, 16.969], [8.195, 2.416, 24.821], [4.946, 6.188, 17.249], [0.505, 2.427, 24.88], [5.429, 9.244, 19.624], [2.578, 7.699, 20.703], [1.179, 6.35, 16.842], [5.104, 5.904, 19.253], [0.503, 9.429, 24.882], [6.903, 4.167, 24.448], [8.198, 7.762, 20.704], [9.408, 9.341, 21.269], [1.633, 9.527, 20.204], [7.393, 5.295, 17.769], [6.413, 7.258, 19.931], [8.151, 4.165, 22.863], [8.195, 9.413, 24.827], [5.43, 4.172, 23.058], [1.652, 7.678, 24.452], [0.18, 0.675, 23.064], [2.862, 0.74, 20.71], [2.9, 7.684, 22.866], [4.07, 2.464, 21.205], [6.026, 8.602, 17.602], [8.15, 0.664, 22.868], [5.43, 7.676, 23.06], [9.333, 2.413, 21.246], [5.295, 2.529, 19.531], [0.178, 7.677, 23.066], [4.315, 2.423, 23.347], [6.901, 7.668, 24.451], [4.553, 0.592, 19.442], [6.233, 4.408, 20.026], [1.65, 0.677, 24.456], [8.2, 5.912, 24.821], [9.566, 2.422, 23.35], [6.93, 2.092, 20.602], [5.754, 2.421, 24.875], [2.946, 9.429, 24.826], [9.011, 3.584, 19.043], [1.499, 2.46, 21.205], [8.015, 4.022, 20.785], [0.254, 9.371, 18.614], [0.214, 2.419, 19.65], [2.112, 1.614, 19.001], [4.02, 9.37, 21.23], [8.23, 0.506, 20.692], [2.901, 4.175, 22.862], [2.951, 5.927, 24.816], [2.948, 2.43, 24.824], [9.568, 5.921, 23.349], [2.311, 4.674, 16.721], [9.959, 5.259, 17.046], [4.069, 5.893, 21.085], [9.564, 9.424, 23.353], [6.899, 0.667, 24.453], [6.867, 9.486, 20.998], [5.757, 5.921, 24.872], [4.318, 5.924, 23.344], [8.876, 5.872, 21.089], [0.18, 4.172, 23.064], [1.546, 6.046, 20.927], [1.055, 7.531, 18.408], [1.655, 4.175, 24.45], [4.313, 9.425, 23.351], [5.753, 9.42, 24.879], [2.901, 0.681, 22.869], [0.265, 2.539, 11.412], [10.47, 0.956, 13.385], [7.293, 10.462, 18.732], [7.817, 9.466, 17.254], [9.859, 0.611, 19.388], [5.291, 7.72, 14.94], [7.152, 0.206, 16.095], [2.398, 9.432, 14.638], [8.623, 4.321, 17.436], [1.303, 4.095, 19.138], [9.706, 8.995, 13.999], [1.362, 9.445, 12.335], [4.072, 9.8, 16.49], [8.107, 7.927, 15.87], [1.326, 2.364, 13.116], [8.156, 3.092, 16.229], [2.29, 1.42, 14.34], [5.846, 2.366, 14.914], [0.76, 3.683, 14.019], [3.995, 10.14, 12.613], [4.563, 7.788, 16.464], [8.865, 8.378, 18.816], [6.735, 2.024, 16.164], [2.812, 7.373, 16.203], [2.686, 0.137, 15.932], [0.088, 6.896, 15.194], [2.174, 3.073, 17.581], [0.532, 2.571, 17.268], [5.887, 2.387, 17.605], [9.154, 7.483, 14.567]]}, "structure_after_r2SCAN": {"cell_angstrom": [10.5, 10.5, 30.0], "elements": "O O Si O O Si O O O O Si Si O Si O O Si Si Si O Si O O O Si Si O O O O Si Si O O O O Si O O O O O Si O Si Si O Si O O O O Si O O O O O O O O Si O Si Si Si O O Si O O O O O Hf O O O O O O Hf Hf Hf Hf O Hf Hf O O O O O O O Hf O Hf O O O O O O Hf O Hf Hf O O Hf O Hf O O O O O Hf Hf Hf O O Hf O O O Hf O O O Hf Hf O O Hf O O O O Hf Hf O O O O O W O O O O V O O O O O W O O O O O W O V O V O W O O V", "tags": "100111001101111001110010100101000110100000010100001100010110011111110101211221212111122111112222212112211222112221221111111122221112212212112222111111111111111111111111111111", "positions_angstrom": [[0.927, 7.443, 9.948], [4.109, 6.675, 7.248], [1.584, 4.051, 7.771], [9.425, 9.596, 11.655], [7.451, 5.554, 10.821], [1.101, 5.846, 10.34], [2.352, 7.379, 5.494], [8.678, 5.124, 7.388], [3.478, 2.006, 9.868], [8.965, 3.371, 9.509], [1.629, 8.667, 6.215], [8.755, 5.306, 11.754], [8.762, 6.27, 13.11], [2.033, 8.512, 9.379], [6.751, 10.094, 12.005], [1.655, 8.47, 7.841], [7.398, 9.168, 8.304], [2.899, 9.115, 12.994], [8.101, 10.336, 11.13], [2.945, 3.013, 12.174], [3.836, 0.393, 6.072], [2.869, 3.189, 7.303], [3.422, 7.638, 12.683], [0.127, 3.354, 7.606], [3.59, 6.893, 11.265], [7.943, 5.652, 6.024], [7.91, 9.407, 5.204], [4.514, 7.223, 18.865], [6.96, 10.434, 7.384], [3.398, 7.862, 9.968], [5.672, 6.67, 7.667], [6.789, 10.482, 5.763], [5.194, 10.15, 5.522], [2.306, 10.127, 9.58], [3.749, 1.504, 16.365], [5.534, 3.272, 6.429], [10.544, 9.855, 12.77], [0.074, 8.82, 5.727], [6.182, 8.06, 8.363], [6.534, 6.389, 6.336], [7.602, 4.289, 5.151], [2.514, 9.981, 5.821], [3.943, 3.288, 6.073], [4.903, 10.354, 10.08], [9.007, 8.393, 5.93], [5.275, 0.156, 11.646], [3.984, 0.674, 7.678], [2.973, 6.073, 6.242], [8.116, 2.613, 7.054], [3.692, 1.853, 5.319], [10.169, 5.575, 11.027], [1.493, 4.66, 9.299], [9.042, 3.619, 7.902], [3.614, 4.779, 5.419], [7.008, 1.477, 5.118], [5.102, 6.415, 11.093], [8.846, 6.849, 5.377], [2.412, 5.787, 11.308], [8.725, 3.737, 12.112], [8.65, 8.45, 7.528], [5.913, 5.393, 8.635], [3.647, 0.516, 9.258], [8.402, 1.394, 11.016], [9.33, 2.711, 10.981], [4.177, 2.741, 11.144], [5.935, 5.295, 10.286], [2.125, 9.823, 17.044], [5.125, 3.946, 10.648], [7.038, 2.917, 5.888], [7.847, 9.653, 9.718], [1.665, 5.462, 6.993], [5.24, 1.748, 11.85], [1.098, 5.387, 24.574], [4.375, 3.483, 18.677], [3.14, 3.798, 20.494], [8.738, 7.128, 22.565], [6.017, 0.133, 22.76], [10.1, 9.443, 16.732], [8.782, 1.876, 24.52], [5.507, 5.772, 16.883], [1.092, 1.887, 24.579], [5.993, 8.73, 19.344], [3.206, 7.164, 20.429], [1.706, 5.958, 16.393], [5.722, 5.397, 18.873], [1.09, 8.89, 24.58], [7.49, 3.628, 24.147], [8.75, 7.235, 20.412], [10.012, 8.801, 20.94], [2.225, 8.989, 19.938], [7.898, 4.852, 17.583], [6.983, 6.747, 19.594], [8.738, 3.626, 22.562], [8.782, 8.873, 24.525], [6.017, 3.633, 22.757], [2.24, 7.138, 24.151], [0.767, 0.135, 22.763], [3.402, 0.24, 20.408], [3.488, 7.144, 22.564], [4.644, 1.957, 20.904], [6.505, 8.242, 17.294], [8.738, 0.125, 22.567], [6.017, 7.136, 22.759], [9.894, 1.912, 20.947], [5.866, 1.985, 19.228], [0.765, 7.138, 22.764], [4.902, 1.883, 23.046], [7.488, 7.128, 24.15], [5.098, 0.068, 19.151], [6.756, 3.869, 19.741], [2.238, 0.138, 24.154], [8.787, 5.372, 24.52], [10.153, 1.882, 23.048], [7.493, 1.569, 20.311], [6.341, 1.881, 24.574], [3.533, 8.889, 24.524], [9.567, 3.114, 18.741], [2.054, 1.934, 20.943], [8.555, 3.498, 20.483], [0.788, 8.856, 18.425], [0.79, 1.949, 19.356], [2.713, 1.187, 18.748], [4.615, 8.83, 20.943], [8.809, -0.004, 20.406], [3.488, 3.636, 22.561], [3.538, 5.388, 24.515], [3.536, 1.891, 24.523], [10.155, 5.382, 23.048], [2.842, 4.283, 16.436], [10.481, 4.894, 16.794], [4.665, 5.367, 20.747], [10.151, 8.885, 23.051], [7.487, 0.128, 24.151], [7.455, 8.945, 20.717], [6.344, 5.381, 24.571], [4.905, 5.384, 23.042], [9.422, 5.341, 20.792], [0.767, 3.632, 22.763], [2.144, 5.542, 20.668], [1.563, 7.058, 17.994], [2.243, 3.635, 24.149], [4.901, 8.885, 23.05], [6.34, 8.881, 24.578], [3.488, 0.142, 22.568], [0.38, 2.451, 11.38], [10.576, 0.838, 13.344], [7.838, 10.008, 18.493], [8.394, 9.033, 17.013], [10.428, 0.138, 19.114], [5.86, 7.316, 14.601], [7.786, -0.186, 15.85], [2.47, 9.235, 14.545], [9.166, 3.928, 17.174], [1.864, 3.647, 18.909], [10.019, 8.769, 13.899], [1.505, 9.414, 12.196], [4.518, 9.373, 16.097], [8.558, 7.478, 15.754], [1.454, 2.248, 13.091], [8.733, 2.745, 15.928], [2.444, 1.267, 14.232], [6.43, 1.933, 14.631], [0.887, 3.531, 14.05], [4.122, 10.079, 12.614], [5.114, 7.382, 16.114], [9.365, 7.907, 18.533], [7.354, 1.612, 15.858], [3.364, 6.965, 15.795], [3.117, -0.205, 15.808], [0.518, 6.541, 14.827], [2.784, 2.704, 17.336], [1.136, 2.169, 17.042], [6.517, 1.916, 17.317], [9.547, 7.204, 14.375]]}, "notes_on_the_results": {"note": "This is one small cell. Its step scatters from cell to cell by 0.6 to 1.2 V, depending on the layer, so only the mean of many is a prediction. A state's shares are as the DFT code divides it among the atoms, and another division would give other shares. In 26 of the 107 cells in the mean, cutting 3 bonds or fewer would part the two films. The other 81 have a mean shift of −0.27 ± 0.08 V."}, "run_times": ["melt and quench of 2 cells with the learned potential PET-MAD, 64 runs (174 atoms): 2,150 to 5,982 s each on 4 vCPUs (AMD EPYC, Intel Xeon).", "r²SCAN relaxation, 128 runs (174 atoms): 134 to 1,128 s each on 16 vCPUs (AMD EPYC, Intel Xeon).", "HSE06 single point (174 atoms): 727 s on 16 vCPUs (AMD EPYC)."]}